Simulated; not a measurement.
{"formula": "Y2GeBr2", "space_group": "P-3m1", "property": "Bader charges", "method": {"name": "r²SCAN+rVV10, with Bader's analysis of the density", "program": "our DFT code", "known_error": "In our tests on over 100 crystals, our DFT code's and VASP's mean charges of an element differed by 0.01 e in the median, and by about 0.3 e at most, in perchlorates, where our DFT code's match a calculation with all the electrons."}, "notes": ["A Bader charge is not an oxidation state: in a salt it's usually smaller, and in an alloy it also counts how the atoms share the space.", "Our own script averages the atoms' charges, and gives any maximum of the density on a bond between two like atoms of a non-metal or metalloid to those atoms."], "caution": "The crystal's structure or ground state is in some doubt; see the notes after the results.", "values": {"mean_charges_e": {"Y": 1.82, "Ge": -2.11, "Br": -0.77}, "mean_basin_volumes_Å3": {"Y": 16.0, "Ge": 34.5, "Br": 38.3}}, "structure": {"cell": {"a": 4.119, "c": 9.796}, "sites": [["Y", "2d", "1/3", "2/3", 0.1621], ["Ge", "1a", 0, 0, 0], ["Br", "2d", "1/3", "2/3", 0.6594]], "relaxed_in": "r²SCAN+rVV10", "starting_structure": "a calculated one from the Alexandria database"}, "ground_state": {"method": "r²SCAN+rVV10", "program": "our DFT code", "energy_above_hull_meV_per_atom": 0, "magnetic_order": "none"}, "notes_on_the_results": {"notes": ["The remaining notes are on the crystal's structure and ground state.", "In r²SCAN+rVV10, a gap as narrow as this crystal's is often half the real one, or less."]}, "run_times": {"this_property": ["Our DFT code, r²SCAN+rVV10 single point with Bader charges (5 atoms, 243 k-points): 7 s on 4 vCPUs (Intel Xeon)."]}}